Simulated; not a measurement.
{"formula": "FeCu2Zn", "space_group": "P4mm", "property": "magnetic ground state among collinear orders", "method": {"name": "r²SCAN", "program": "dft", "known_error": "On metals of V to Ni other than oxides and halides in our tests, it told rightly whether a magnet has a net moment or is an antiferromagnet in 82 of 96, made strong magnets' net moments 14% too large on average, and gave moments to 13 of 22 that have no magnetic order. Its competing phases and elements may have used any of our builds. Put on one zero, their energies agreed within 0.13 meV per atom in nine of ten, but about one magnetic run in fifty ended in another state."}, "notes": ["The moments are spins alone, and a site's is that within a sphere whose radius is about 0.4 of its atom's shortest bond.", "A label such as Cu2 counts that element's sites, in the structure's order.", "Moments that are too large can reverse the polarisation's sign, as they do in iron.", "r²SCAN puts the magnetic metals Cr, Fe and Co too low in energy beside many of their compounds, so one that has been made can seem unstable, most of all where that element is among its competing phases.", "In our tests r²SCAN made most magnetic metals' net moments too large, a few by over half. A weak moment can be several times too large, and even a large one may not be real."], "caution": "Some of these results are doubtful; see the notes after them.", "structure": {"cell": {"a": 2.565, "c": 7.326}, "sites": [["Fe", "1a", 0, 0, 0], ["Cu", "1a", 0, 0, 0.4893], ["Cu", "1b", 0.5, 0.5, 0.2481], ["Zn", "1b", 0.5, 0.5, 0.7411]], "relaxed_in": "r²SCAN", "starting_structure": "a calculated one from the Alexandria database"}, "values": {"magnetic_order": "ferromagnetic", "kind_of_order_is_decided_in_this_method": true, "net_moment_μB_per_formula_unit": 2.67, "magnetisation_T": 0.65, "site_moments_μB": {"Fe": 2.84, "Cu2": 0.03, "Zn": -0.05}, "spin_polarisation_at_fermi_level_percent": -22, "list_of_orders": [{"order": "parallel spins", "energy_meV_per_magnetic_atom": 0}, {"order": "spins opposed in none of the Fe–Fe pairs at 2.57 Å, none at 3.63 Å and all at 7.31 Å", "energy_meV_per_magnetic_atom": 5.8}, {"order": "spins opposed in 1/4 of the Fe–Fe pairs at 2.57 Å, half at 3.63 Å and none at 7.31 Å", "energy_meV_per_magnetic_atom": 122}, {"order": "spins opposed in half of the Fe–Fe pairs at 2.57 Å, half at 3.63 Å and all at 7.31 Å", "energy_meV_per_magnetic_atom": 204}, {"order": "spins opposed in all of the Fe–Fe pairs at 2.57 Å, none at 3.63 Å and none at 7.31 Å", "energy_meV_per_magnetic_atom": 458}]}, "ground_state": {"method": "r²SCAN", "program": "dft", "energy_above_hull_meV_per_atom": 80}, "notes_on_the_results": {"notes": ["By their coarse meshes of k-points, the list's energies can be several meV off.", "The polarisation is averaged over about 0.1 eV, and is negative since it favours the minority spin.", "This is the lowest state found from ten collinear starts. The list's distances and energies, per Fe, are from rougher runs with fewer k-points, on the structure relaxed from parallel spins. With the full k-points, and relaxed only where that promised a gain, the best other state lies 5.9 meV per Fe higher. The list leaves out further states, from +277 up."]}}